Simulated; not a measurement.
{"formula": "PtCu4Ag", "space_group": "P-1", "property": "orbital make-up of the electronic states", "method": {"name": "r²SCAN, with Löwdin's projections of the states", "program": "our DFT code", "known_error": "In our tests on 61 crystals, our DFT code and VASP agreed within 0.05 eV on a centre and 1 point on a share nine times in ten, but another choice of orbitals often changes a share by 10 to 60% of itself, and typically moves a centre by 0.1 eV, or by 0.3 for an early metal's d and 0.7 for a metal's p."}, "notes": ["Our DFT code projects the states on free atoms' orbitals, made orthogonal by Löwdin's method, and our own script averages over energy, so counts and shares are approximate.", "A shell's centre is the mean energy of the middle 80% of its filled states, over all its element's atoms, and its marks are the means around their 10% and 90% points. Its count includes its share of the bonds, so a formally empty shell has one too.", "Energies are from the Fermi level, and states are counted down to −12 eV. A shell may have gaps between its marks, so its centre is a mean and needn't be a level. Weight in a distant band can pull a mark far out, and the centre too.", "Densities of states are of both spins, and are converged to about 5%, except beside narrow peaks and in dips. Those at the Fermi level are averaged over about 0.1 eV, so beside a steep edge they take in its tail.", "These states are calculated without spin–orbit coupling, which would split Pt 5d."], "caution": "Some of these results are doubtful; see the notes after them.", "values": {"filled_shells": {"Pt 5d": {"electrons_per_atom": 9.3, "centre_eV": -3.13, "lower_mark_eV": -5.4, "upper_mark_eV": -1.0}, "Cu 3d": {"electrons_per_atom": 9.8, "centre_eV": -2.63, "lower_mark_eV": -4.3, "upper_mark_eV": -1.4}, "Ag 4d": {"electrons_per_atom": 9.8, "centre_eV": -5.17, "lower_mark_eV": -6.4, "upper_mark_eV": -2.8}}, "states_at_the_fermi_level_per_eV_per_atom": 0.34, "mean_states_per_eV_per_atom_in_ranges_from_the_fermi_level": {"−1.5 to 0 eV": 0.89, "−0.3 to 0 eV": 0.34, "0 to 0.3 eV": 0.32, "0 to 1.5 eV": 0.27}, "shares_at_the_fermi_level_percent": {"Cu 3d": 25, "Pt 5d": 16, "Ag 4d": 3, "the rest": 56}, "states_at_the_fermi_level_per_eV_per_atom_of_its_element": {"Pt 5d": 0.33, "Cu 3d": 0.13, "Ag 4d": 0.058}}, "structure": {"cell": {"a": 5.118, "b": 5.284, "c": 6.347, "alpha": 87.81, "beta": 73.79, "gamma": 73.79}, "sites": [["Pt", "2i", 0.0488, 0.23, 0.1843], ["Cu", "2i", 0.0659, 0.7365, 0.187], ["Cu", "2i", 0.2665, 0.9293, 0.4652], ["Cu", "2i", 0.393, 0.4022, 0.8727], ["Cu", "2i", 0.3916, 0.914, 0.8593], ["Ag", "2i", 0.2883, 0.4131, 0.4702]], "relaxed_in": "r²SCAN", "starting_structure": "a calculated one from the Alexandria database"}, "ground_state": {"method": "r²SCAN", "program": "our DFT code", "energy_above_hull_meV_per_atom": 87, "magnetic_order": "none"}, "notes_on_the_results": {"notes": ["Within 1.5 eV of the Fermi level the density of states, per eV and atom and averaged over about 0.1 eV, is highest (2.03) at the lower end of that range. Within 1.5 eV of the Fermi level it is lowest (0.24) at +0.80 eV.", "The rest of the states lies in shells that aren't named, such as most elements' outer s, or in no orbital, as between the atoms. At the Fermi level it is so large that the named shells are a poor description. Most metals' empty p shells aren't projected on, so their neighbours' counts and shares take in part of that weight."]}, "run_times": {"this_property": ["Our DFT code, r²SCAN single point with density of states (12 atoms, 336 k-points, 2,002-point k-mesh for the density of states): 2.2 min on 16 vCPUs (Intel Xeon)."]}}